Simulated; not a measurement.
{"formula": "Rb3DySc2Se6", "space_group": "C2/m", "property": "Bader charges", "method": {"name": "r²SCAN+rVV10, with Bader's analysis of the density", "program": "our DFT code", "known_error": "In our tests on ten compounds of lanthanides with 4f in the core, our DFT code's charge on the lanthanide was 0.03 to 0.08 e higher than VASP's, and no other element's differed by more."}, "notes": ["A Bader charge is not an oxidation state: in a salt it's usually smaller, and in an alloy it also counts how the atoms share the space.", "Our own script averages the atoms' charges, and gives any maximum of the density on a bond between two like atoms of a non-metal or metalloid to those atoms.", "The remaining notes are on the crystal's structure and ground state.", "Dy is calculated as trivalent, with its 4f electrons held in the core, so their moment and levels are left out. Its PAW file is pslibrary's, regenerated with an added f projector that was set by agreement with VASP.", "The gap in r²SCAN+rVV10 is typically 20 to 30% too narrow, by our tests."], "values": {"mean_charges_e": {"Rb": 0.78, "Dy": 1.89, "Sc": 1.83, "Se": -1.32}, "mean_basin_volumes_Å3": {"Rb": 27.4, "Dy": 16.4, "Sc": 11.1, "Se": 36.0}}, "structure": {"cell": {"a": 7.035, "b": 12.182, "c": 8.206, "beta": 106.63}, "sites": [["Rb", "2a", 0, 0, 0], ["Rb", "4g", 0, 0.3365, 0], ["Dy", "2d", 0, 0.5, 0.5], ["Sc", "4h", 0, 0.167, 0.5], ["Se", "4i", 0.2185, 0, 0.69], ["Se", "8j", 0.2362, 0.3276, 0.6914]], "relaxed_in": "r²SCAN+rVV10", "starting_structure": "a calculated one from the Alexandria database"}, "ground_state": {"method": "r²SCAN+rVV10", "program": "our DFT code", "energy_above_hull_meV_per_atom": 6, "magnetic_order_without_4f_moments": "none"}, "run_times": {"this_property": ["Our DFT code, r²SCAN+rVV10 single point with Bader charges (12 atoms, 108 k-points): 13 s on 16 vCPUs (Intel Xeon)."]}}